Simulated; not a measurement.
{"series": "NH2* → NH* + H* on Mo(321)", "what_changes": "the layer that covers the face", "about": "These values are gathered from the members' own records, and the series may have further members that aren't given here. A pair of members is compared in the methods that have both. The methods disagree on it if two put it in opposite orders, each by more than any stated margin, and it's otherwise too close to tell if one is within that margin. Signs are counted likewise. A percentage is null where the mean size is within the margin. Agreement between methods doesn't show that they're right.", "quantities": [{"quantity": "the top above the reactants, in eV", "methods_and_checks": ["Plane-wave PAW DFT. rev-vdW-DF2 made the structures and vibrations, from starts that learned potentials proposed, and r²SCAN+rVV10, optB88-vdW and RPBE are single points on those structures. optB88-vdW is close kin to rev-vdW-DF2, so their agreement shows little. RPBE has no dispersion, so it binds large fragments too weakly, to the slab and to each other. A star marks what is adsorbed. Energies are electronic, with no zero-point energy unless they say so. PET-MAD ran with D3 dispersion. A covered cell keeps its whole layer, and no barrier to getting through that is counted. Against 15 barriers of small molecules on Ru, Rh, Ir and NiAl, derived from measurements (three are those of functionals that match molecular beams, one of them RPBE), the mean absolute error was 0.41 eV (46% of the mean size) in rev-vdW-DF2, 0.50 (55%) in r²SCAN+rVV10, 0.35 (39%) in optB88-vdW and 0.16 (18%) in RPBE. On average rev-vdW-DF2 put the 7 from the gas 0.56 eV (77%) too low, the 5 splittings on the surface 0.29 eV (31%) too low and the 3 recombinations 0.28 eV (22%) too high. In rev-vdW-DF2, 29 differences between them of over 0.2 eV (0.87 on average) were 58% off, and 86% had the right sign. So rev-vdW-DF2 missed our pass mark (0.2 eV and 25%, with differences under 50% off and 85% right in sign). RPBE met it. Trends between faces are barely tested. No measured case had a halogen, a precursor or a large ligand, or was on Mo or a silicide. That check is of clean faces. Among spectators only two values were checked, water's binding among O on Ru and CO's barrier to burning among O on Rh (with 0.44 of a layer, against the measured 0.5), and the mean absolute error was 0.18 eV (20% of the mean size) in rev-vdW-DF2, 0.33 (37%) in r²SCAN+rVV10, 0.18 (21%) in optB88-vdW and 0.27 (30%) in RPBE. These are too few for a pass."], "members": [{"member": "none", "rev-vdW-DF2": 1.03, "r²SCAN+rVV10": 1.09, "optB88-vdW": 1.11, "RPBE": 1.25}, {"member": "NH*, 16 in the cell, or 14.4 a nm²", "note": "Its own record lists doubts. ", "rev-vdW-DF2": 1.71, "r²SCAN+rVV10": 1.79, "optB88-vdW": 1.78, "RPBE": 1.74}], "agreement": {"margin": 0.05, "all methods but RPBE": {"on_each_member's_sign": {"agree": 2, "disagree": 0}, "on_each_pair's_order": {"agree": 1, "disagree": 0}}, "all methods": {"on_each_member's_sign": {"agree": 2, "disagree": 0}, "on_each_pair's_order": {"agree": 1, "disagree": 0}}, "r²SCAN+rVV10 against rev-vdW-DF2": {"on_each_member's_sign": {"agree": 2, "disagree": 0}, "on_each_pair's_order": {"agree": 1, "disagree": 0}, "mean_difference": 0.07, "mean_absolute_difference_as_percent_of_the_mean_size": 5.1, "mean_absolute_difference_in_changes_between_members_as_percent_of_their_mean_size": 2.9}, "optB88-vdW against rev-vdW-DF2": {"on_each_member's_sign": {"agree": 2, "disagree": 0}, "on_each_pair's_order": {"agree": 1, "disagree": 0}, "mean_difference": 0.075, "mean_absolute_difference_as_percent_of_the_mean_size": 5.5, "mean_absolute_difference_in_changes_between_members_as_percent_of_their_mean_size": 1.5}, "RPBE against rev-vdW-DF2": {"on_each_member's_sign": {"agree": 2, "disagree": 0}, "on_each_pair's_order": {"agree": 1, "disagree": 0}, "mean_difference": 0.125, "mean_absolute_difference_as_percent_of_the_mean_size": 9.1, "mean_absolute_difference_in_changes_between_members_as_percent_of_their_mean_size": 27.9}}}]}